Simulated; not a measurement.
{"formula": "NiCr2O4", "space_group": "Ima2", "property": "lattice thermal conductivity", "of": {"temperature_K": 600}, "method": {"name": "the phonons' Boltzmann equation with three-phonon, four-phonon and isotope scattering but none by spins, and wave-like tunnelling between branches, on forces from r²SCAN+U", "program": "The DFT code, phono3py 4.13 and FourPhonon 1.3, with our own scripts for the force constants", "known_error": "In our test of r²SCAN near 300 K on 44 crystals that are bonded in three dimensions, it lay typically 13% above single crystals' measured values and 50% above polycrystals', and one in ten was off by a factor of 2. None of those was a metal or a magnet, or held hydrogen."}, "notes": ["The conductivity is a mean over directions, for the perfect lattice as it is at 0 K, whether or not that survives to this temperature.", "The force constants were fitted to the forces in 50 randomly displaced supercells, with Born charges found by perturbation theory with PBEsol+U, on the crystal as relaxed in that, with a U of 2.8 eV on Cr and 6.2 eV on Ni.", "The forces are those of the antiferromagnetic state that was calculated, at 0 K. Heat that the spins carry is left out, and so is their scattering of phonons. That scattering would lower the lattice's part, above all where the spins are disordered. In our test at 300 K, MnF₂, MnO and MnTe, and NiO and Fe₂O₃ with a U, came out at 0.7 to 1.4 times their measured conductivities, but Cr₂O₃ at 3.4 times.", "The strongest bonds set the cubic forces' share, which says little of a loosely held atom.", "The carriers' medians are weighted by the heat that each mode carries, and that of the free path needn't be the product of the other two. These medians follow whichever modes still carry the heat, so more scattering can raise them.", "Branches are counted from the lowest at each wavevector.", "The phonons' mesh has 630 wavevectors, and a listed mode's share of the heat is that of all its equivalent wavevectors together. The modes nearest Γ also stand for the longer waves that the mesh misses, so their shares, and those of the lowest frequencies, depend on the mesh.", "Tunnelling between branches is in the conductivity, and is left out of the shares of the heat and of the medians.", "The grains' walls are taken to scatter every phonon. The values by axis within one grain have the bulk crystal's tunnelling.", "An element's sites are numbered in the order in which the structure lists them.", "The heat capacity and the diffusivity too are the vibrations' alone.", "Wavevectors q are in the reciprocal axes of the conventional cell.", "The remaining notes are on the crystal's structure and ground state.", "In our tests on oxides, the gap in r²SCAN with a U missed measured ones by 0.5 eV on average, and was about as often too wide as too narrow.", "r²SCAN+U can choose the wrong magnetic order, or give one to a crystal that really has none."], "caution": "The crystal's structure or ground state is in some doubt; see the notes after the results.", "values": {"conductivity_W_per_m_K": 7.2, "conductivity_by_axis_W_per_m_K": {"a": 6.7, "b": 6.0, "c": 8.7}, "isotopically_pure_conductivity_W_per_m_K": 7.2, "conductivity_in_100_nm_grains_W_per_m_K": 5.4, "conductivity_by_axis_within_one_100_nm_grain_W_per_m_K": {"a": 5.5, "b": 4.7, "c": 6.1}, "frequency_below_which_heat_is_carried_in_100_nm_grains_cm-1": {"50%": 119, "90%": 315}, "percent_of_heat_by_the_lowest_three_branches_in_100_nm_grains": 61, "lattice_thermal_diffusivity_mm2_per_s": 1.9, "isochoric_heat_capacity_MJ_per_m3_K": 3.68, "heat_carriers": {"median_free_path_nm": 17, "median_speed_km_per_s": 3.6, "median_lifetime_ps": 4.3, "percent_of_heat_capacity_that_carries_half_the_heat": 1.1}, "frequency_below_which_heat_is_carried_cm-1": {"50%": 97, "90%": 290}, "percent_of_heat_by_frequency_cm-1": {"0 to 50": 17, "50 to 100": 34, "100 to 150": 20, "150 to 200": 4, "200 to 250": 10, "250 to 300": 7, "300 to 350": 3, "350 to 400": 1, "over 400": 4}, "percent_of_heat_by_branch": {"1": 12, "2": 29, "3": 29, "4": 2, "5": 1, "6": 1, "7 to 42": 26}, "modes_that_carry_the_most_heat": [{"branch": 3, "at": "q = (0, 0, 1/9)", "equivalent_wavevectors": 2, "frequency_cm-1": 49, "speed_km_per_s": 7.6, "lifetime_ps": 42, "percent_of_heat": 4.8}, {"branch": 3, "at": "q = (0, 1/5, 1/9)", "equivalent_wavevectors": 4, "frequency_cm-1": 74, "speed_km_per_s": 7.1, "lifetime_ps": 16, "percent_of_heat": 3.6}, {"branch": 2, "at": "q = (1/7, 0, 1/9)", "equivalent_wavevectors": 4, "frequency_cm-1": 43, "speed_km_per_s": 4.3, "lifetime_ps": 34, "percent_of_heat": 2.8}, {"branch": 2, "at": "q = (0, 0, 1/9)", "equivalent_wavevectors": 2, "frequency_cm-1": 25, "speed_km_per_s": 4.0, "lifetime_ps": 69, "percent_of_heat": 2.2}, {"branch": 3, "at": "q = (1/7, 0, 0)", "equivalent_wavevectors": 2, "frequency_cm-1": 62, "speed_km_per_s": 7.7, "lifetime_ps": 13, "percent_of_heat": 2.1}, {"branch": 3, "at": "q = (1/7, 1/5, 1/9)", "equivalent_wavevectors": 8, "frequency_cm-1": 94, "speed_km_per_s": 6.8, "lifetime_ps": 5.6, "percent_of_heat": 2.0}, {"branch": 2, "at": "q = (1/7, 1/5, 1/9)", "equivalent_wavevectors": 8, "frequency_cm-1": 53, "speed_km_per_s": 4.1, "lifetime_ps": 16, "percent_of_heat": 2.0}, {"branch": 2, "at": "q = (0, 1/5, 0)", "equivalent_wavevectors": 2, "frequency_cm-1": 33, "speed_km_per_s": 4.0, "lifetime_ps": 38, "percent_of_heat": 1.7}], "heat_capacity_weighted_anharmonic_linewidth_percent_of_frequency": 1.7, "cubic_forces_at_classical_thermal_displacements_percent_of_harmonic": 22, "four_phonon_percent_of_heat_carrying_phonons_scattering": 6, "tunnelling_percent_of_conductivity": 8}, "structure": {"cell": {"a": 6.063, "b": 8.172, "c": 5.83}, "sites": [["Ni", "4b", 0.25, 0.1336, 0], ["Cr", "4a", 0, 0, 0.4994], ["Cr", "4b", 0.25, 0.7484, 0.2444], ["O", "4b", 0.25, 0.5045, 0.224], ["O", "4b", 0.25, 0.5085, 0.7734], ["O", "8c", 0.0291, 0.7428, 0.9958]], "relaxed_in": "r²SCAN+U (U = 2.4 eV on Ni and 1 eV on Cr)", "starting_structure": "a measured one from the Crystallography Open Database"}, "ground_state": {"method": "r²SCAN+U", "program": "dft", "energy_above_hull_meV_per_atom": 22, "magnetic_order": "antiferromagnetic", "kind_of_order_is_decided_in_this_method": false}, "notes_on_the_results": {"notes": ["The conductivity would be 6% higher without four-phonon scattering, and unchanged in the relaxation-time approximation.", "Our own correction for the longest sound waves, which phono3py's mesh samples poorly, gives 11% of the conductivity.", "Tunnelling isn't calculated again for the mean values without four-phonon scattering, with one isotope of each element and in grains, but is held at 0.55 W/(m K).", "By the fitted force constants, the lowest optical mode at Γ is 182 cm⁻¹, moving the atoms mostly along b, with 94% of its kinetic energy on Ni; and the lowest mode of the waves that double the cell, at q = (1/2, 1/2, 0), is 83 cm⁻¹, with 43% of its kinetic energy on Cr (30% on Cr2 and 13% on Cr1), 29% on Ni and 27% on O (14% on O3).", "A separate calculation of its harmonic spectrum, by frozen waves, found no imaginary mode at its own wavevectors.", "The remaining notes are on the crystal's structure and ground state.", "The crystal's structure is within 0.1 Å of space group Imma.", "The crystal's relaxation began in space group Fd-3m with 14 atoms in the primitive cell, and didn't keep that symmetry.", "The magnetic order is undecided, since the lowest states are too close to rank with confidence.", "In rougher runs, whose k-points may differ, another magnetic order has nearly the lowest one's energy, and a gap in r²SCAN+U that is about 0.5 eV narrower."]}, "run_times": {"this_property": ["Drawing of randomly displaced supercells: 3 s on 4 vCPUs (AMD EPYC).", "r²SCAN+U single point, 54 runs (spin-polarised): from 49 s (84 atoms, 4 k-points) to 11 min (140 atoms, 6 k-points) on 16 vCPUs (AMD EPYC), summing to 2.7 h.", "PBEsol+U single point, 2 runs (28 atoms, spin-polarised): 19 s (36 k-points) and 3.6 min (144 k-points) on 4 vCPUs.", "PBEsol+U relaxation (28 atoms, 36 k-points, spin-polarised, 6 steps): 49 s on 4 vCPUs (AMD EPYC 9R45).", "PBEsol+U single point with band energies (28 atoms, 144 k-points, bands at 73 k-points, spin-polarised): 88 s on 16 vCPUs (Intel Xeon).", "PBEsol+U single point with band energies (28 atoms, 144 k-points, bands at 28 k-points, spin-polarised): 3.1 min on 4 vCPUs (Intel Xeon).", "PBEsol+U DFPT permittivity and Born charges with their ground state (28 atoms, 72 k-points, 288-point k-mesh for the field's response in a reduced basis, spin-polarised): 11 min on 16 vCPUs (AMD EPYC).", "phono3py and FourPhonon, phonon Boltzmann transport with three-phonon scattering and randomly sampled four-phonon processes, after a fit of force constants to given forces (14 atoms, 630 three-phonon q-points): 3.9 min on 16 vCPUs (AMD EPYC).", "Together these used 47 vCPU-hours."]}}